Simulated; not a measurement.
{"formula": "Na2Ba6Nb2O9(PO4)2", "space_group": "P-3m1", "property": "effective masses", "method": {"name": "r²SCAN without spin–orbit coupling or phonons, as the bare bands' conductivity masses, averaged over each edge's carriers at 300 K", "program": "The DFT code and BoltzTraP2 26.3.1", "known_error": "We have no test on bands as narrow as its holes', whose masses depend strongly on the functional, and whose real carriers often hop as small polarons, while in our tests the electrons' masses of 12 semiconductors were 8% off HSE06's."}, "notes": ["A carrier's mass is the harmonic mean over directions.", "The distance to the next band is the least at one k-point, among the states within 0.1 eV of the edge.", "Values are capped at 50 mₑ. A heavier mass is only rough, and the interpolation's noise can make it far too light.", "The remaining notes are on the crystal's structure and ground state.", "In a wide-gap oxide of Ti, V, Nb, Ta, Mo or W, the gap in r²SCAN is typically 0 to 15% below the measured edge of absorption, by our tests."], "structure": {"cell": {"a": 5.821, "c": 14.571}, "sites": [["Na", "2c", 0, 0, 0.2537], ["Ba", "1a", 0, 0, 0], ["Ba", "1b", 0, 0, 0.5], ["Ba", "2d", "1/3", "2/3", 0.157], ["Ba", "2d", "1/3", "2/3", 0.681], ["Nb", "2d", "1/3", "2/3", 0.9122], ["P", "2d", "1/3", "2/3", 0.3951], ["O", "2d", "1/3", "2/3", 0.4999], ["O", "3e", 0.5, 0, 0], ["O", "6i", 0.1767, 0.8233, 0.8395], ["O", "6i", 0.1891, 0.8109, 0.3568]], "relaxed_in": "r²SCAN", "starting_structure": "a measured one from the Crystallography Open Database"}, "values": {"electron_mass_mₑ": 2.2, "electron_masses_by_direction_mₑ": {"in the ab plane": 1.5, "along c": "over 50"}, "electron_density_of_states_mass_mₑ": 2.4, "effective_density_of_conduction_states_at_300_K_per_cm3": 9.1e+19, "conduction_bottom_at": "Γ", "distance_to_the_next_conduction_band_eV": 0.1, "hole_mass_mₑ": 3.7, "hole_masses_by_direction_mₑ": {"in the ab plane": 2.5, "along c": "over 50"}, "hole_density_of_states_mass_mₑ": 4.3, "effective_density_of_valence_states_at_300_K_per_cm3": 2.2e+20, "valence_top_at": "A", "distance_to_the_next_valence_band_eV": 0.02}, "ground_state": {"method": "r²SCAN", "program": "dft", "energy_above_hull_meV_per_atom": 0, "magnetic_order": "none"}, "notes_on_the_results": {"notes": ["Electrons, whose edge lies at Γ: 1.46 mₑ in the ab plane and over 220 along c, with a harmonic mean of 2.19. Their density-of-states mass, with all bands and valleys, is 2.36 mₑ. At the edge's own wavevector, the next band lies 0.15 eV higher. Among the states within 0.1 eV of the edge, that vertical distance falls to about 0.10 eV.", "The valence band comes within 0.02 eV of its top at Γ too.", "Holes, whose edge lies at A: 2.47 mₑ in the ab plane and over 420 along c, with a harmonic mean of 3.69. Their band comes within 0.02 eV of that edge at Γ, where the gap counts as direct. Their density-of-states mass, with all bands and valleys, is 4.27 mₑ. At the edge's own wavevector, the next band lies 0.07 eV lower. Among the states within 0.1 eV of the edge, that vertical distance falls to about 0.02 eV."]}, "run_times": {"this_property": ["r²SCAN single point with band energies, 5 runs (29 atoms, 36 k-points): from 10 s (bands at 19 k-points) to 62 s (bands at 320 k-points) on 16 vCPUs (AMD EPYC), summing to 3.4 min.", "r²SCAN single point with band energies (29 atoms, 36 k-points, bands at 2 k-points): 15 s on 4 vCPUs (AMD EPYC).", "BoltzTraP2, band interpolation and Boltzmann transport (29 atoms, 9 bands, 376 irreducible k-points): 5 s on 4 vCPUs (AMD EPYC).", "Together these used 56 vCPU-minutes."]}}